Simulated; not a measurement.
{"material": "OsO₂ on AlGaN₂(0001)", "family": "contacts to nitride semiconductors", "design": {"semiconductor": "AlGaN2", "face": "(0001)", "contact": "OsO2"}, "name": "OsO₂ on AlGaN₂(0001)", "semiconductor": "AlGaN2", "semiconductor_face": "(0001)", "contact": "OsO2", "contact_structure": "relaxed from COD 9007542", "contact_space_group": "P4_2/mnm", "spin": "none, so any magnetic order is left out", "terminating_element": null, "segregated_element": null, "method": "Periodic cells of alternating semiconductor and contact, each with two interfaces and its own orientation of the contact, which takes the strain. The learned potential PET-MAD chose each cell's endings and arrangement. Our DFT code then relaxed all but the semiconductor's middle in r²SCAN (PAW, 480 eV). A barrier joins r²SCAN's Fermi level to the bulk's HSE06 band edges through the electrostatic potential in that middle, with spin–orbit coupling in the valence edge. It is the named face's, and the interface energy is the mean of that face's and the opposite one's. The interface energy is against the bulk semiconductor and the strained contact, whose strain energy is the learned potential's, at the chemical potentials given, which are in the middle of any range that is left free, and against the pure element for any added atoms. That with no reservoir has each cell at the potentials that favour it least, of those that the two crystals allow with the difference between the two mixed elements held as given. A relaxation has settled once its forces are under 0.12 eV/Å and the next step promises under 0.03 eV, or once they are under 0.35 eV/Å and two steps have gained under 0.03 eV.", "check_against_measurements": {"summary": "This method failed its comparison with measurements on such contacts. Against published electron barriers of 13 contacts on GaN and AlN, it was 1.16 eV off (root mean square), though studies of n-type and p-type layers differ by more than that among themselves. Within one study, the difference between two contacts was 1.00 eV off, which is worse than the 0.42 eV of predicting none. AlGaN₂, BN, most compounds and interface energies are unchecked. That comparison came before the search was made to favour stoichiometric faces, and a rerun of most of its cases was still worse than predicting none. The calculated gaps of GaN and AlN are 3.15 and 5.61 eV, against a measured 3.43 (Liu et al., MRS Proceedings) and 6.02 (Physical Review B 82, 075208, 2010). So these values are this method's, and aren't known to be a real contact's.", "properties": {}}, "notes": ["across this face the ordered alloy is a stack of pure planes, and each face is tried with only three of its four endings, so which parent compound's layer the contact meets, and a surplus of up to a plane, needn't be a preference", "on this polar face the barrier is rough, as the potential's slope in the semiconductor's middle is followed in a straight line to the face", "every interface is clean and at 0 K; the search lets the outer 3 to 4 Å of each crystal mix, which for a reactive metal can take up most or all of the contact, as that may be only 11 Å thick", "the search is short and can miss the lowest arrangement, and the barriers have no image lowering or band bending", "the k-mesh is shifted to leave out the zone's centre, so states at a band's very edge aren't sampled; a negative barrier means that the Fermi level lies in the band, and its size is rough", "VASP supplied the band edges' small steps from the k-mesh to the true extrema, and the spin–orbit shift", "the two mixed elements' chemical potentials differ as the energies of formation of AlN and GaN do, or as nearly as the contact allows", "in choosing the cells, any more or less N than a stoichiometric face has was priced at whichever end of the semiconductor's range of chemical potentials favours it least", "AlGaN₂ is an ordered crystal, which stands for the alloy with equal parts", "the search could add or remove outer atoms, so the element that meets the contact needn't be the one that usually ends this face"], "caution": "Some of these results are doubtful; see the notes after them.", "electron_barrier_eV": 1.73, "hole_barrier_eV": 2.45, "hse06_band_gap_eV": 4.18, "interface_energy_J_per_m2": -2.12, "interface_energy_with_no_reservoir_J_per_m2": -0.17, "values_are": "means over the cells", "cells_without_a_result": 0, "barrier_standard_error_eV": 0.42, "barrier_standard_error_is": "from these cells' scatter", "chemical_potentials_against_the_elements_eV": {"Al": -2.6, "Ga": -0.65, "N": -0.65, "Os": -1.57, "O": -0.79}, "cells": [{"contact_face": "(101)", "contact_strains_percent": [5.6, -0.8], "area_angstrom2": 51.4, "formula": "Al31Ga30N54O42Os16", "electron_barrier_eV": 1.31, "hole_barrier_eV": 2.87, "interface_energy_J_per_m2": -2.03, "rough_electron_barrier_at_the_opposite_face_eV": 3.54, "k_mesh": [6, 4, 1], "largest_force_eV_per_angstrom": 0.307, "relaxation_settled": true, "thickest_mixed_layer_angstrom": 1.0, "contact_atoms": 58, "contact_atoms_over_3.6_angstrom_from_the_semiconductors": 26, "structure_from_the_learned_potential": {"lattice_angstrom": [[0.0, 5.448, 0.0], [-9.436, 0.0, 0.0], [0.156, 0.371, 36.623]], "species": ["O", "O", "O", "Os", "Os", "Os", "Os", "O", "O", "O", "O", "O", "O", "O", "O", "Al", "Al", "O", "O", "Al", "Al", "Al", "O", "Al", "N", "N", "N", "N", "N", "N", "Ga", "Ga", "Ga", "Ga", "Ga", "Ga", "N", "N", "N", "N", "N", "N", "Al", "Al", "Al", "Al", "Al", "Al", "N", "N", "N", "N", "N", "N", "Ga", "Ga", "Ga", "Ga", "Ga", "Ga", "N", "N", "N", "N", "N", "N", "Al", "Al", "Al", "Al", "Al", "Al", "N", "N", "N", "N", "N", "N", "Ga", "Ga", "Ga", "Ga", "Ga", "Ga", "N", "N", "N", "N", "N", "N", "Al", "Al", "Al", "Al", "Al", "Al", "N", "N", "N", "N", "N", "N", "Ga", "Ga", "Ga", "Ga", "Ga", "Ga", "N", "N", "N", "N", "N", "N", "Al", "Al", "Al", "Al", "Al", "Al", "N", "N", "N", "N", "Ga", "N", "N", "Ga", "Ga", "Ga", "Ga", "Ga", "O", "O", "O", "O", "Al", "O", "O", "O", "O", "Os", "Os", "Os", "Os", "O", "O", "O", "O", "O", "O", "O", "O", "Os", "Os", "Os", "Os", "O", "O", "O", "O", "O", "O", "O", "O", "Os", "Os", "Os", "Os", "O", "O", "O", "O"], "cartesian_positions_angstrom": [[-6.248, 0.462, -16.178], [-1.645, 0.531, -15.927], [-0.722, 3.364, -15.733], [-5.235, 4.402, -15.396], [-5.184, 1.909, -15.307], [-0.087, 1.02, -15.107], [-8.642, 4.248, -14.924], [-8.071, 2.21, -14.606], [-4.245, 0.414, -14.494], [-4.111, 3.202, -14.341], [-6.735, 4.536, -14.09], [-0.795, 1.337, -13.278], [-5.974, 1.9, -13.06], [-9.056, 3.689, -12.932], [-1.894, 4.499, -12.722], [-7.806, 2.363, -12.671], [-6.329, 0.08, -12.462], [-8.01, 0.614, -12.5], [-3.128, 1.856, -12.54], [-1.559, 2.766, -12.431], [-3.236, 0.099, -12.304], [-4.587, 2.861, -12.398], [-4.756, 4.643, -12.418], [-0.188, 5.306, -12.331], [-7.816, 2.723, -10.68], [-1.507, 2.721, -10.524], [-6.316, 0.02, -10.506], [-4.713, 2.731, -10.482], [-0.087, 5.422, -10.46], [-3.152, 0.018, -10.401], [-7.883, 4.525, -9.928], [-9.38, 1.813, -9.887], [-4.752, 4.557, -9.847], [-3.121, 1.838, -9.839], [-6.293, 1.83, -9.869], [-1.612, 4.518, -9.792], [-7.869, 4.526, -7.927], [-9.419, 1.816, -7.908], [-6.294, 1.821, -7.895], [-3.135, 1.827, -7.867], [-4.73, 4.543, -7.87], [-1.58, 4.528, -7.845], [-6.304, 5.446, -7.34], [0.006, 5.442, -7.34], [-4.718, 2.729, -7.324], [-3.156, 0.003, -7.318], [-7.859, 2.727, -7.325], [-1.56, 2.715, -7.306], [-6.299, 5.45, -5.43], [-7.864, 2.727, -5.424], [-3.15, 5.449, -5.415], [-4.72, 2.723, -5.419], [0.002, 0.002, -5.431], [-1.567, 2.718, -5.41], [-7.866, 4.542, -4.765], [-9.432, 1.813, -4.762], [-4.724, 4.541, -4.768], [-6.292, 1.815, -4.767], [-1.572, 4.542, -4.769], [-3.147, 1.816, -4.763], [-7.864, 4.54, -2.798], [-9.436, 1.816, -2.798], [-4.718, 4.54, -2.798], [-6.291, 1.816, -2.798], [-1.573, 4.54, -2.798], [-3.145, 1.816, -2.798], [-6.291, 5.448, -2.226], [-7.864, 2.724, -2.226], [-3.145, 5.448, -2.226], [-4.718, 2.724, -2.226], [0.0, 0.0, -2.226], [-1.573, 2.724, -2.226], [-6.291, 5.448, -0.334], [-7.864, 2.724, -0.334], [-3.145, 5.448, -0.334], [-4.718, 2.724, -0.334], [0.0, 0.0, -0.334], [-1.573, 2.724, -0.334], [-7.864, 4.54, 0.334], [-9.436, 1.816, 0.334], [-4.718, 4.54, 0.334], [-6.291, 1.816, 0.334], [-1.573, 4.54, 0.334], [-3.145, 1.816, 0.334], [-7.864, 4.54, 2.3], [-9.436, 1.816, 2.3], [-4.718, 4.54, 2.3], [-6.291, 1.816, 2.3], [-1.573, 4.54, 2.3], [-3.145, 1.816, 2.3], [-6.291, 5.448, 2.872], [-7.864, 2.724, 2.872], [-3.145, 5.448, 2.872], [-4.718, 2.724, 2.872], [0.0, 0.0, 2.872], [-1.573, 2.724, 2.872], [-6.298, 5.452, 4.773], [-7.864, 2.723, 4.794], [-3.142, 5.45, 4.768], [-4.724, 2.725, 4.773], [-0.002, -0.001, 4.777], [-1.566, 2.725, 4.764], [-7.867, 4.547, 5.43], [-9.447, 1.81, 5.433], [-4.719, 4.548, 5.402], [-6.286, 1.811, 5.432], [-1.574, 4.533, 5.427], [-3.138, 1.825, 5.406], [-3.135, 1.843, 7.364], [-4.716, 4.559, 7.362], [-7.865, 4.544, 7.42], [-0.017, 1.797, 7.422], [-1.584, 4.523, 7.399], [-6.271, 1.801, 7.45], [-7.879, 2.718, 7.915], [-9.466, 5.42, 7.982], [-4.675, 2.767, 7.92], [-3.149, 0.037, 7.917], [-1.584, 2.718, 7.994], [-6.271, 5.406, 7.973], [-7.859, 2.703, 9.808], [-9.511, 5.374, 9.902], [-4.69, 2.833, 9.826], [-3.159, 0.12, 9.767], [-6.222, 1.83, 10.133], [-1.579, 2.702, 9.946], [-6.251, 5.407, 9.975], [-1.742, 4.532, 10.529], [0.006, 1.766, 10.456], [-7.899, 4.523, 10.512], [-3.205, 1.867, 10.608], [-4.562, 4.603, 10.657], [-8.81, 1.451, 12.182], [-3.145, 4.11, 11.924], [-8.027, 3.996, 12.273], [-4.088, 1.337, 12.18], [-7.422, 2.306, 12.864], [-5.864, 3.215, 13.166], [-6.464, 0.777, 13.24], [-1.641, 0.4, 13.197], [-1.22, 3.124, 13.33], [-2.518, 4.332, 13.85], [-0.404, 1.581, 13.919], [-4.805, 1.661, 13.874], [-7.249, 4.56, 13.999], [-8.131, 2.69, 14.544], [-3.976, 0.023, 14.638], [-8.78, 0.058, 14.692], [-3.428, 2.748, 14.7], [-1.155, 1.503, 15.739], [-5.692, 1.568, 15.674], [-1.723, 4.25, 15.718], [-6.343, 4.334, 15.712], [-7.23, 2.625, 16.416], [-2.564, 2.611, 16.518], [-0.233, 5.316, 16.471], [-4.84, 5.335, 16.452], [-8.154, 0.971, 17.143], [-3.397, 0.961, 17.309], [-8.744, 3.667, 17.159], [-4.019, 3.691, 17.203], [-1.08, 5.128, 18.281], [-5.828, 5.121, 18.158], [-1.619, 2.424, 18.285], [-6.37, 2.44, 18.204], [-7.242, 0.795, 18.888], [-2.485, 0.836, 19.116], [-0.134, 3.513, 18.987], [-4.984, 3.562, 19.036], [-8.123, 4.679, 19.731], [-3.639, 4.818, 19.816], [-8.694, 1.824, 19.67], [-3.862, 2.104, 19.77]]}, "structure_relaxed_in_r2scan": {"lattice_angstrom": [[0.0, 5.448, 0.0], [-9.436, 0.0, 0.0], [0.167, 0.316, 36.628]], "species": ["O", "O", "O", "Os", "Os", "Os", "Os", "O", "O", "O", "O", "O", "O", "O", "O", "Al", "Al", "O", "O", "Al", "Al", "Al", "O", "Al", "N", "N", "N", "N", "N", "N", "Ga", "Ga", "Ga", "Ga", "Ga", "Ga", "N", "N", "N", "N", "N", "N", "Al", "Al", "Al", "Al", "Al", "Al", "N", "N", "N", "N", "N", "N", "Ga", "Ga", "Ga", "Ga", "Ga", "Ga", "N", "N", "N", "N", "N", "N", "Al", "Al", "Al", "Al", "Al", "Al", "N", "N", "N", "N", "N", "N", "Ga", "Ga", "Ga", "Ga", "Ga", "Ga", "N", "N", "N", "N", "N", "N", "Al", "Al", "Al", "Al", "Al", "Al", "N", "N", "N", "N", "N", "N", "Ga", "Ga", "Ga", "Ga", "Ga", "Ga", "N", "N", "N", "N", "N", "N", "Al", "Al", "Al", "Al", "Al", "Al", "N", "N", "N", "N", "Ga", "N", "N", "Ga", "Ga", "Ga", "Ga", "Ga", "O", "O", "O", "O", "Al", "O", "O", "O", "O", "Os", "Os", "Os", "Os", "O", "O", "O", "O", "O", "O", "O", "O", "Os", "Os", "Os", "Os", "O", "O", "O", "O", "O", "O", "O", "O", "Os", "Os", "Os", "Os", "O", "O", "O", "O"], "cartesian_positions_angstrom": [[-6.298, 0.468, -16.15], [-1.629, 0.52, -15.943], [-0.736, 3.303, -15.751], [-5.321, 4.43, -15.345], [-5.165, 1.851, -15.258], [-0.1, 1.009, -15.084], [-8.644, 4.236, -14.971], [-8.082, 2.205, -14.592], [-4.122, 0.324, -14.611], [-4.136, 3.188, -14.353], [-6.778, 4.499, -14.03], [-0.804, 1.326, -13.285], [-5.946, 1.86, -13.061], [-9.064, 3.687, -12.944], [-1.898, 4.503, -12.707], [-7.796, 2.376, -12.664], [-6.345, 0.08, -12.418], [-8.02, 0.631, -12.483], [-3.128, 1.848, -12.551], [-1.558, 2.772, -12.429], [-3.234, 0.098, -12.278], [-4.574, 2.875, -12.418], [-4.761, 4.665, -12.446], [-0.18, 5.297, -12.317], [-7.809, 2.729, -10.678], [-1.506, 2.718, -10.523], [-6.317, 0.016, -10.493], [-4.704, 2.739, -10.495], [-0.086, 5.42, -10.452], [-3.156, 0.019, -10.39], [-7.886, 4.525, -9.911], [-9.375, 1.814, -9.887], [-4.753, 4.555, -9.835], [-3.119, 1.842, -9.834], [-6.286, 1.836, -9.869], [-1.613, 4.515, -9.786], [-7.87, 4.527, -7.917], [-9.416, 1.818, -7.905], [-6.292, 1.822, -7.893], [-3.134, 1.83, -7.861], [-4.729, 4.543, -7.86], [-1.58, 4.528, -7.837], [-6.303, 5.448, -7.336], [0.005, 5.444, -7.336], [-4.717, 2.729, -7.317], [-3.155, 0.004, -7.314], [-7.858, 2.727, -7.322], [-1.559, 2.716, -7.304], [-6.298, 5.451, -5.426], [-7.862, 2.727, -5.419], [-3.148, 5.449, -5.41], [-4.719, 2.723, -5.413], [0.004, 0.002, -5.427], [-1.565, 2.718, -5.406], [-7.864, 4.542, -4.769], [-9.43, 1.813, -4.766], [-4.724, 4.542, -4.772], [-6.291, 1.815, -4.77], [-1.571, 4.541, -4.774], [-3.145, 1.816, -4.767], [-7.864, 4.54, -2.798], [-9.436, 1.816, -2.798], [-4.718, 4.54, -2.798], [-6.291, 1.816, -2.798], [-1.573, 4.54, -2.798], [-3.145, 1.816, -2.798], [-6.291, 5.448, -2.226], [-7.864, 2.724, -2.226], [-3.145, 5.448, -2.226], [-4.718, 2.724, -2.226], [0.0, 0.0, -2.226], [-1.573, 2.724, -2.226], [-6.291, 5.448, -0.334], [-7.864, 2.724, -0.334], [-3.145, 5.448, -0.334], [-4.718, 2.724, -0.334], [0.0, 0.0, -0.334], [-1.573, 2.724, -0.334], [-7.864, 4.54, 0.334], [-9.436, 1.816, 0.334], [-4.718, 4.54, 0.334], [-6.291, 1.816, 0.334], [-1.573, 4.54, 0.334], [-3.145, 1.816, 0.334], [-7.864, 4.54, 2.3], [-9.436, 1.816, 2.3], [-4.718, 4.54, 2.3], [-6.291, 1.816, 2.3], [-1.573, 4.54, 2.3], [-3.145, 1.816, 2.3], [-6.291, 5.448, 2.872], [-7.864, 2.724, 2.872], [-3.145, 5.448, 2.872], [-4.718, 2.724, 2.872], [0.0, 0.0, 2.872], [-1.573, 2.724, 2.872], [-6.295, 5.456, 4.772], [-7.862, 2.727, 4.794], [-3.14, 5.457, 4.77], [-4.722, 2.73, 4.774], [-0.0, 0.005, 4.777], [-1.564, 2.731, 4.762], [-7.865, 4.553, 5.43], [-9.447, 1.817, 5.436], [-4.717, 4.554, 5.407], [-6.285, 1.815, 5.432], [-1.572, 4.538, 5.429], [-3.134, 1.833, 5.409], [-3.13, 1.859, 7.36], [-4.713, 4.571, 7.364], [-7.862, 4.556, 7.411], [-0.017, 1.814, 7.416], [-1.582, 4.538, 7.391], [-6.272, 1.811, 7.434], [-7.876, 2.73, 7.92], [-9.465, 5.434, 7.988], [-4.677, 2.773, 7.922], [-3.141, 0.052, 7.927], [-1.583, 2.739, 8.015], [-6.271, 5.419, 7.985], [-7.856, 2.718, 9.803], [-9.502, 5.393, 9.888], [-4.693, 2.837, 9.814], [-3.151, 0.147, 9.765], [-6.225, 1.846, 10.167], [-1.574, 2.74, 9.961], [-6.252, 5.419, 9.972], [-1.731, 4.587, 10.592], [0.007, 1.783, 10.459], [-7.905, 4.536, 10.539], [-3.2, 1.898, 10.629], [-4.555, 4.608, 10.628], [-8.805, 1.429, 12.168], [-3.168, 4.091, 11.912], [-8.054, 3.985, 12.283], [-4.043, 1.342, 12.206], [-7.454, 2.288, 12.902], [-5.884, 3.184, 13.181], [-6.478, 0.761, 13.285], [-1.602, 0.326, 13.018], [-1.295, 3.043, 13.432], [-2.53, 4.311, 13.836], [-0.41, 1.516, 13.903], [-4.81, 1.629, 13.89], [-7.25, 4.55, 14.018], [-8.129, 2.688, 14.577], [-3.928, -0.03, 14.632], [-8.81, 0.023, 14.694], [-3.48, 2.735, 14.736], [-1.188, 1.433, 15.737], [-5.734, 1.545, 15.686], [-1.717, 4.21, 15.737], [-6.359, 4.291, 15.736], [-7.23, 2.574, 16.445], [-2.583, 2.566, 16.508], [-0.24, 5.271, 16.488], [-4.848, 5.299, 16.441], [-8.154, 0.902, 17.153], [-3.422, 0.919, 17.32], [-8.747, 3.609, 17.157], [-4.04, 3.648, 17.206], [-1.093, 5.057, 18.297], [-5.799, 5.051, 18.178], [-1.639, 2.352, 18.28], [-6.376, 2.379, 18.236], [-7.23, 0.72, 18.92], [-2.504, 0.755, 19.125], [-0.168, 3.412, 18.967], [-4.929, 3.496, 19.081], [-8.148, 4.579, 19.689], [-3.63, 4.743, 19.808], [-8.704, 1.764, 19.677], [-3.882, 2.0, 19.781]]}}, {"contact_face": "(101)", "contact_strains_percent": [-0.8, -6.1], "area_angstrom2": 68.5, "formula": "Al40Ga40N71O62Os24", "electron_barrier_eV": 2.15, "hole_barrier_eV": 2.04, "interface_energy_J_per_m2": -2.2, "rough_electron_barrier_at_the_opposite_face_eV": 2.86, "k_mesh": [6, 2, 1], "largest_force_eV_per_angstrom": 0.078, "relaxation_settled": true, "thickest_mixed_layer_angstrom": 1.2, "contact_atoms": 86, "contact_atoms_over_3.6_angstrom_from_the_semiconductors": 46, "structure_from_the_learned_potential": {"lattice_angstrom": [[0.0, 5.448, 0.0], [-12.582, 0.0, 0.0], [-5.245, -0.937, 37.018]], "species": ["O", "O", "O", "O", "O", "Os", "Os", "Os", "Os", "Os", "Os", "O", "O", "O", "O", "O", "O", "O", "O", "O", "Al", "O", "Al", "O", "O", "Al", "O", "Al", "O", "Al", "O", "Al", "Al", "Al", "N", "N", "N", "N", "N", "N", "N", "Ga", "Ga", "Ga", "Ga", "N", "Ga", "Ga", "Ga", "Ga", "N", "N", "N", "N", "N", "N", "N", "N", "Al", "Al", "Al", "Al", "Al", "Al", "Al", "Al", "N", "N", "N", "N", "N", "N", "N", "N", "Ga", "Ga", "Ga", "Ga", "Ga", "Ga", "Ga", "Ga", "N", "N", "N", "N", "N", "N", "N", "N", "Al", "Al", "Al", "Al", "Al", "Al", "Al", "Al", "N", "N", "N", "N", "N", "N", "N", "N", "Ga", "Ga", "Ga", "Ga", "Ga", "Ga", "Ga", "Ga", "N", "N", "N", "N", "N", "N", "N", "N", "Al", "Al", "Al", "Al", "Al", "Al", "Al", "Al", "N", "N", "N", "N", "N", "N", "N", "N", "Ga", "Ga", "Ga", "Ga", "Ga", "Ga", "Ga", "Ga", "N", "N", "N", "N", "Al", "N", "N", "N", "N", "Al", "Al", "Al", "Al", "Al", "Al", "Al", "N", "N", "N", "N", "N", "N", "N", "Ga", "Ga", "Ga", "Ga", "Ga", "O", "Ga", "Ga", "Ga", "O", "O", "O", "O", "O", "O", "O", "O", "O", "O", "O", "Os", "Os", "Os", "Os", "Os", "Os", "O", "O", "O", "O", "O", "O", "O", "O", "O", "O", "O", "O", "Os", "Os", "Os", "Os", "Os", "Os", "O", "O", "O", "O", "O", "O", "O", "O", "O", "O", "O", "O", "Os", "Os", "Os", "Os", "Os", "Os", "O", "O", "O", "O", "O", "O"], "cartesian_positions_angstrom": [[-0.453, 2.594, -16.219], [-8.775, 0.109, -16.43], [-4.648, 5.306, -16.139], [-4.958, 2.584, -16.142], [-0.267, 5.342, -16.175], [-10.177, 4.757, -15.403], [-1.464, 4.046, -15.291], [-3.663, 1.329, -15.263], [-6.163, 4.227, -15.352], [-11.582, 1.279, -15.39], [-7.516, 0.876, -15.157], [-7.429, 2.865, -15.003], [-2.587, 2.71, -14.769], [-10.696, 3.01, -14.719], [-2.594, 5.387, -14.497], [-8.962, 0.172, -14.154], [-11.868, 1.394, -13.384], [-5.536, 4.078, -13.332], [-0.623, 3.92, -13.273], [-4.255, 1.19, -13.19], [-10.937, 2.8, -12.708], [-6.808, 1.447, -13.015], [-3.014, 0.022, -12.535], [-1.546, 1.014, -12.56], [-3.118, 3.671, -12.545], [-4.635, 2.774, -12.475], [-10.856, 4.596, -12.653], [0.034, 5.449, -12.468], [-7.955, 4.386, -12.449], [-6.419, 5.302, -12.382], [-9.418, 1.887, -12.539], [-1.619, 2.756, -12.321], [-9.388, 0.063, -12.302], [-7.891, 2.649, -12.25], [-4.772, 2.709, -10.595], [-3.172, 0.044, -10.567], [-6.25, 5.421, -10.53], [0.008, 5.452, -10.557], [-1.555, 2.78, -10.459], [-9.423, 0.006, -10.41], [-7.832, 2.669, -10.389], [-3.152, 1.835, -9.877], [-4.685, 4.528, -9.872], [-1.581, 4.604, -9.858], [-11.024, 4.51, -9.893], [-11.067, 2.717, -10.626], [-6.266, 1.772, -9.812], [-7.851, 4.522, -9.823], [0.01, 1.818, -9.87], [-9.498, 1.831, -9.848], [-3.153, 1.824, -7.911], [-4.71, 4.528, -7.906], [-1.576, 4.56, -7.896], [-6.272, 1.797, -7.866], [-7.85, 4.537, -7.867], [0.0, 1.815, -7.898], [-11.019, 4.53, -7.902], [-9.454, 1.826, -7.876], [-11.018, 2.728, -7.31], [-3.145, 0.008, -7.325], [-1.571, 2.733, -7.344], [-4.712, 2.722, -7.307], [-6.281, 5.433, -7.302], [-7.867, 2.714, -7.323], [-9.444, 5.446, -7.338], [0.005, 0.003, -7.325], [-9.439, -0.003, -5.431], [-11.014, 2.726, -5.414], [-6.286, 5.443, -5.412], [-7.863, 2.718, -5.423], [-3.148, 5.452, -5.428], [-4.716, 2.726, -5.417], [-0.002, 0.002, -5.426], [-1.576, 2.727, -5.439], [-11.01, 4.543, -4.762], [-12.587, 1.818, -4.764], [-7.868, 4.536, -4.766], [-9.439, 1.812, -4.765], [-4.714, 4.541, -4.756], [-6.292, 1.815, -4.76], [-1.573, 4.541, -4.767], [-3.142, 1.819, -4.762], [-11.009, 4.54, -2.798], [-12.582, 1.816, -2.798], [-7.864, 4.54, -2.798], [-9.436, 1.816, -2.798], [-4.718, 4.54, -2.798], [-6.291, 1.816, -2.798], [-1.573, 4.54, -2.798], [-3.145, 1.816, -2.798], [-9.436, 0.0, -2.226], [-11.009, 2.724, -2.226], [-6.291, 5.448, -2.226], [-7.864, 2.724, -2.226], [-3.145, 5.448, -2.226], [-4.718, 2.724, -2.226], [0.0, 0.0, -2.226], [-1.573, 2.724, -2.226], [-9.436, 0.0, -0.334], [-11.009, 2.724, -0.334], [-6.291, 5.448, -0.334], [-7.864, 2.724, -0.334], [-3.145, 5.448, -0.334], [-4.718, 2.724, -0.334], [0.0, 0.0, -0.334], [-1.573, 2.724, -0.334], [-11.009, 4.54, 0.334], [-12.582, 1.816, 0.334], [-7.864, 4.54, 0.334], [-9.436, 1.816, 0.334], [-4.718, 4.54, 0.334], [-6.291, 1.816, 0.334], [-1.573, 4.54, 0.334], [-3.145, 1.816, 0.334], [-11.009, 4.54, 2.3], [-12.582, 1.816, 2.3], [-7.864, 4.54, 2.3], [-9.436, 1.816, 2.3], [-4.718, 4.54, 2.3], [-6.291, 1.816, 2.3], [-1.573, 4.54, 2.3], [-3.145, 1.816, 2.3], [-9.436, 0.0, 2.872], [-11.009, 2.724, 2.872], [-6.291, 5.448, 2.872], [-7.864, 2.724, 2.872], [-3.145, 5.448, 2.872], [-4.718, 2.724, 2.872], [0.0, 0.0, 2.872], [-1.573, 2.724, 2.872], [-9.426, -0.0, 4.776], [-11.003, 2.716, 4.77], [-6.3, 5.454, 4.777], [-7.86, 2.735, 4.777], [-3.152, 5.454, 4.765], [-4.728, 2.725, 4.771], [0.0, -0.0, 4.763], [-1.577, 2.716, 4.754], [-11.007, 4.537, 5.411], [-12.589, 1.819, 5.422], [-7.858, 4.544, 5.458], [-9.423, 1.816, 5.427], [-4.724, 4.544, 5.429], [-6.296, 1.819, 5.445], [-1.58, 4.53, 5.402], [-3.15, 1.825, 5.434], [-1.579, 4.513, 7.342], [-4.724, 4.552, 7.384], [-11.006, 4.526, 7.367], [-9.4, 1.811, 7.403], [-7.859, 2.735, 8.0], [-3.156, 1.838, 7.397], [-12.584, 1.816, 7.389], [-6.314, 1.82, 7.425], [-7.858, 4.547, 7.468], [-0.024, 5.425, 7.897], [-3.127, 0.005, 7.923], [-10.985, 2.702, 7.928], [-4.743, 2.743, 7.983], [-1.579, 2.726, 7.992], [-9.467, -0.001, 7.965], [-6.256, 0.012, 8.008], [-3.064, 0.035, 9.763], [-0.05, 5.408, 9.754], [-10.916, 2.664, 9.8], [-4.834, 2.774, 9.854], [-9.547, -0.015, 9.871], [-6.22, 0.022, 9.931], [-1.549, 2.721, 9.943], [-11.133, 4.476, 10.441], [-12.522, 1.779, 10.428], [-1.584, 4.572, 10.554], [-3.224, 1.881, 10.544], [-7.889, 4.808, 10.519], [-7.868, 2.814, 9.945], [-4.551, 4.599, 10.619], [-6.242, 1.8, 10.729], [-9.479, 1.767, 10.723], [-7.963, 0.848, 11.798], [-3.511, 3.533, 11.892], [-3.992, 0.795, 11.918], [-11.87, 3.699, 12.019], [-11.979, 0.98, 12.056], [-1.47, 4.875, 12.613], [-5.978, 2.173, 12.674], [-9.802, 2.237, 12.644], [-5.741, 4.838, 12.906], [-9.684, 4.848, 12.93], [-1.664, 2.128, 12.975], [-2.613, 3.604, 13.546], [-0.471, 0.868, 13.55], [-4.809, 0.884, 13.595], [-10.893, 3.611, 13.583], [-8.824, 0.892, 13.632], [-6.788, 3.576, 13.728], [-3.893, 2.412, 14.475], [-3.506, 5.116, 14.445], [-11.848, 5.086, 14.494], [-12.103, 2.34, 14.481], [-7.975, 2.362, 14.64], [-7.709, 5.085, 14.621], [-5.986, 3.756, 15.508], [-10.088, 3.73, 15.433], [-1.728, 3.733, 15.347], [-5.618, 1.007, 15.437], [-9.72, 1.034, 15.439], [-1.331, 0.984, 15.371], [-6.847, 5.29, 16.384], [-10.952, 5.286, 16.303], [-2.61, 5.271, 16.238], [-8.885, 2.546, 16.391], [-0.462, 2.542, 16.242], [-4.733, 2.551, 16.294], [-7.678, 1.357, 17.315], [-11.817, 1.375, 17.195], [-3.456, 1.379, 17.092], [-8.046, 4.081, 17.299], [-12.2, 4.089, 17.123], [-3.871, 4.109, 17.151], [-5.978, -0.014, 18.145], [-10.129, -0.023, 18.144], [-1.735, 0.067, 17.985], [-5.561, 2.681, 18.122], [-9.75, 2.708, 18.171], [-1.373, 2.782, 17.978], [-6.763, 1.503, 19.091], [-10.985, 1.523, 19.043], [-2.628, 1.613, 18.846], [-8.917, 4.23, 19.085], [-0.519, 4.316, 18.857], [-4.718, 4.254, 18.95], [-7.594, 3.075, 19.95], [-11.904, 3.107, 19.785], [-3.448, 3.092, 19.828], [-8.062, 0.326, 19.96], [-12.167, 0.287, 19.871], [-3.815, 0.37, 19.694]]}, "structure_relaxed_in_r2scan": {"lattice_angstrom": [[0.0, 5.448, 0.0], [-12.582, 0.0, 0.0], [-5.226, -0.721, 37.009]], "species": ["O", "O", "O", "O", "O", "Os", "Os", "Os", "Os", "Os", "Os", "O", "O", "O", "O", "O", "O", "O", "O", "O", "Al", "O", "Al", "O", "O", "Al", "O", "Al", "O", "Al", "O", "Al", "Al", "Al", "N", "N", "N", "N", "N", "N", "N", "Ga", "Ga", "Ga", "Ga", "N", "Ga", "Ga", "Ga", "Ga", "N", "N", "N", "N", "N", "N", "N", "N", "Al", "Al", "Al", "Al", "Al", "Al", "Al", "Al", "N", "N", "N", "N", "N", "N", "N", "N", "Ga", "Ga", "Ga", "Ga", "Ga", "Ga", "Ga", "Ga", "N", "N", "N", "N", "N", "N", "N", "N", "Al", "Al", "Al", "Al", "Al", "Al", "Al", "Al", "N", "N", "N", "N", "N", "N", "N", "N", "Ga", "Ga", "Ga", "Ga", "Ga", "Ga", "Ga", "Ga", "N", "N", "N", "N", "N", "N", "N", "N", "Al", "Al", "Al", "Al", "Al", "Al", "Al", "Al", "N", "N", "N", "N", "N", "N", "N", "N", "Ga", "Ga", "Ga", "Ga", "Ga", "Ga", "Ga", "Ga", "N", "N", "N", "N", "Al", "N", "N", "N", "N", "Al", "Al", "Al", "Al", "Al", "Al", "Al", "N", "N", "N", "N", "N", "N", "N", "Ga", "Ga", "Ga", "Ga", "Ga", "O", "Ga", "Ga", "Ga", "O", "O", "O", "O", "O", "O", "O", "O", "O", "O", "O", "Os", "Os", "Os", "Os", "Os", "Os", "O", "O", "O", "O", "O", "O", "O", "O", "O", "O", "O", "O", "Os", "Os", "Os", "Os", "Os", "Os", "O", "O", "O", "O", "O", "O", "O", "O", "O", "O", "O", "O", "Os", "Os", "Os", "Os", "Os", "Os", "O", "O", "O", "O", "O", "O"], "cartesian_positions_angstrom": [[-0.508, 2.545, -16.234], [-8.806, 0.065, -16.426], [-4.664, 5.282, -16.228], [-4.968, 2.58, -16.118], [-0.34, 5.317, -16.17], [-10.235, 4.772, -15.449], [-1.501, 4.004, -15.296], [-3.72, 1.287, -15.256], [-6.072, 4.245, -15.327], [-11.628, 1.276, -15.354], [-7.557, 0.966, -15.106], [-7.39, 2.89, -15.04], [-2.617, 2.658, -14.736], [-10.731, 3.025, -14.721], [-2.649, 5.341, -14.503], [-8.961, 0.145, -14.19], [-11.879, 1.419, -13.35], [-5.526, 4.055, -13.3], [-0.624, 3.915, -13.272], [-4.306, 1.172, -13.155], [-10.946, 2.816, -12.659], [-6.907, 1.414, -13.075], [-3.026, 0.011, -12.528], [-1.565, 1.002, -12.574], [-3.097, 3.662, -12.527], [-4.6, 2.778, -12.439], [-10.86, 4.609, -12.64], [0.027, 5.449, -12.467], [-7.956, 4.391, -12.46], [-6.414, 5.305, -12.39], [-9.429, 1.891, -12.549], [-1.602, 2.74, -12.328], [-9.389, 0.07, -12.31], [-7.913, 2.662, -12.242], [-4.762, 2.713, -10.572], [-3.168, 0.041, -10.565], [-6.248, 5.431, -10.538], [0.009, 5.456, -10.554], [-1.544, 2.774, -10.462], [-9.415, 0.013, -10.418], [-7.826, 2.674, -10.391], [-3.14, 1.832, -9.871], [-4.682, 4.536, -9.864], [-1.576, 4.599, -9.86], [-11.021, 4.52, -9.89], [-11.058, 2.724, -10.611], [-6.261, 1.775, -9.804], [-7.845, 4.53, -9.823], [0.015, 1.819, -9.859], [-9.493, 1.833, -9.84], [-3.148, 1.826, -7.908], [-4.709, 4.533, -7.902], [-1.574, 4.561, -7.897], [-6.271, 1.801, -7.862], [-7.846, 4.542, -7.867], [0.005, 1.817, -7.892], [-11.014, 4.535, -7.9], [-9.449, 1.83, -7.872], [-11.014, 2.732, -7.307], [-3.142, 0.009, -7.322], [-1.567, 2.735, -7.338], [-4.709, 2.725, -7.305], [-6.279, 5.437, -7.296], [-7.863, 2.719, -7.317], [-9.441, 5.449, -7.332], [0.008, 0.005, -7.321], [-9.435, -0.001, -5.428], [-11.011, 2.727, -5.413], [-6.284, 5.445, -5.409], [-7.86, 2.72, -5.42], [-3.145, 5.454, -5.426], [-4.713, 2.727, -5.416], [0.001, 0.003, -5.423], [-1.573, 2.729, -5.435], [-11.007, 4.544, -4.762], [-12.583, 1.819, -4.764], [-7.865, 4.538, -4.764], [-9.436, 1.814, -4.765], [-4.711, 4.542, -4.755], [-6.288, 1.816, -4.76], [-1.57, 4.542, -4.766], [-3.139, 1.82, -4.762], [-11.009, 4.54, -2.798], [-12.582, 1.816, -2.798], [-7.864, 4.54, -2.798], [-9.436, 1.816, -2.798], [-4.718, 4.54, -2.798], [-6.291, 1.816, -2.798], [-1.573, 4.54, -2.798], [-3.145, 1.816, -2.798], [-9.436, 0.0, -2.226], [-11.009, 2.724, -2.226], [-6.291, 5.448, -2.226], [-7.864, 2.724, -2.226], [-3.145, 5.448, -2.226], [-4.718, 2.724, -2.226], [0.0, 0.0, -2.226], [-1.573, 2.724, -2.226], [-9.436, 0.0, -0.334], [-11.009, 2.724, -0.334], [-6.291, 5.448, -0.334], [-7.864, 2.724, -0.334], [-3.145, 5.448, -0.334], [-4.718, 2.724, -0.334], [0.0, 0.0, -0.334], [-1.573, 2.724, -0.334], [-11.009, 4.54, 0.334], [-12.582, 1.816, 0.334], [-7.864, 4.54, 0.334], [-9.436, 1.816, 0.334], [-4.718, 4.54, 0.334], [-6.291, 1.816, 0.334], [-1.573, 4.54, 0.334], [-3.145, 1.816, 0.334], [-11.009, 4.54, 2.3], [-12.582, 1.816, 2.3], [-7.864, 4.54, 2.3], [-9.436, 1.816, 2.3], [-4.718, 4.54, 2.3], [-6.291, 1.816, 2.3], [-1.573, 4.54, 2.3], [-3.145, 1.816, 2.3], [-9.436, 0.0, 2.872], [-11.009, 2.724, 2.872], [-6.291, 5.448, 2.872], [-7.864, 2.724, 2.872], [-3.145, 5.448, 2.872], [-4.718, 2.724, 2.872], [0.0, 0.0, 2.872], [-1.573, 2.724, 2.872], [-9.42, -0.032, 4.768], [-10.996, 2.692, 4.773], [-6.295, 5.421, 4.769], [-7.857, 2.702, 4.777], [-3.152, 5.428, 4.77], [-4.723, 2.701, 4.776], [0.009, -0.026, 4.768], [-1.572, 2.693, 4.753], [-10.991, 4.512, 5.418], [-12.582, 1.795, 5.414], [-7.853, 4.512, 5.454], [-9.418, 1.774, 5.429], [-4.728, 4.518, 5.435], [-6.293, 1.777, 5.437], [-1.574, 4.506, 5.395], [-3.143, 1.798, 5.425], [-1.573, 4.474, 7.34], [-4.727, 4.497, 7.403], [-10.984, 4.478, 7.381], [-9.398, 1.726, 7.4], [-7.848, 2.662, 7.966], [-3.14, 1.785, 7.393], [-12.582, 1.774, 7.379], [-6.3, 1.74, 7.407], [-7.843, 4.476, 7.439], [-0.008, 5.382, 7.883], [-3.125, -0.05, 7.911], [-10.97, 2.643, 7.908], [-4.742, 2.668, 7.944], [-1.567, 2.688, 7.98], [-9.415, -0.09, 8.026], [-6.286, -0.061, 8.057], [-3.08, -0.043, 9.769], [-0.036, 5.36, 9.734], [-10.914, 2.59, 9.777], [-4.809, 2.659, 9.817], [-9.442, -0.164, 9.954], [-6.25, -0.07, 10.004], [-1.557, 2.685, 9.948], [-11.094, 4.414, 10.397], [-12.515, 1.729, 10.397], [-1.555, 4.54, 10.579], [-3.206, 1.783, 10.432], [-7.826, 4.646, 10.987], [-7.85, 2.615, 9.793], [-4.6, 4.465, 10.469], [-6.317, 1.758, 10.674], [-9.42, 1.695, 10.592], [-8.031, 1.027, 11.825], [-3.634, 3.769, 11.978], [-3.654, 1.07, 12.1], [-11.956, 3.79, 11.98], [-12.003, 1.05, 12.065], [-1.491, 5.004, 12.615], [-5.966, 2.267, 12.558], [-9.927, 2.378, 12.661], [-5.734, 5.03, 12.965], [-9.853, 5.057, 13.025], [-1.651, 2.304, 13.036], [-2.643, 3.744, 13.553], [-0.505, 0.989, 13.559], [-4.774, 1.03, 13.54], [-10.973, 3.727, 13.567], [-8.902, 1.062, 13.599], [-6.929, 3.753, 13.411], [-3.92, 2.54, 14.466], [-3.524, 5.246, 14.477], [-11.937, 5.198, 14.53], [-12.131, 2.471, 14.497], [-8.002, 2.553, 14.495], [-7.738, 5.227, 14.499], [-5.989, 3.886, 15.482], [-10.11, 3.878, 15.428], [-1.774, 3.877, 15.377], [-5.648, 1.181, 15.368], [-9.754, 1.182, 15.418], [-1.388, 1.13, 15.404], [-6.863, 5.416, 16.275], [-10.978, 5.433, 16.299], [-2.644, 5.421, 16.264], [-8.889, 2.704, 16.332], [-0.494, 2.681, 16.257], [-4.776, 2.709, 16.277], [-7.698, 1.502, 17.241], [-11.835, 1.526, 17.21], [-3.476, 1.546, 17.113], [-8.052, 4.237, 17.242], [-12.225, 4.24, 17.134], [-3.913, 4.251, 17.166], [-6.004, 0.138, 18.051], [-10.134, 0.136, 18.129], [-1.769, 0.201, 18.024], [-5.61, 2.837, 18.097], [-9.753, 2.855, 18.116], [-1.373, 2.921, 18.024], [-6.799, 1.645, 19.041], [-10.989, 1.701, 19.04], [-2.656, 1.763, 18.887], [-8.914, 4.382, 19.042], [-0.515, 4.471, 18.886], [-4.786, 4.434, 18.939], [-7.607, 3.222, 19.926], [-11.863, 3.305, 19.785], [-3.51, 3.279, 19.812], [-8.094, 0.497, 19.938], [-12.214, 0.511, 19.885], [-3.885, 0.548, 19.685]]}}], "notes_on_the_results": {"notes": ["a negative interface energy may mean that the two crystals gain by reacting, or may come from where a free chemical potential was put in its range. The barrier is that of the arrangements found, and another search could give a different one", "the search could add or remove atoms at the chemical potentials given, as if from a reservoir, and the interface energy includes what that gained; had the two crystals been their only source, with pure elements left over or the alloy's proportions shifted, the same cells would give −0.17 J/m², or less if those elements reacted in turn"]}, "run_times": ["structure search with the learned potential PET-MAD, 3 runs (171 to 237 atoms): 892 to 1,311 s each on 16 vCPUs (AMD EPYC).", "r²SCAN relaxation in our DFT code, 2 runs (173 to 237 atoms): 710 to 1,265 s each on 16 vCPUs (AMD EPYC).", "r²SCAN single point in our DFT code (173 atoms): 629 s on 16 vCPUs (AMD EPYC).", "r²SCAN single point in our DFT code (237 atoms): 240 s on 16 vCPUs (AMD EPYC)."]}